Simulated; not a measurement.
{"material": "amorphous SiO₂/largely crystalline HfO₂ with an oxide layer of 50% Ge and 50% Sr", "family": "dipole layers between amorphous silica and largely crystalline hafnia", "design": {"dopant": "Ge", "codopant": "Sr", "share": 50}, "added_cations_1e14_per_cm2": {"Ge": 3.63, "Sr": 3.63}, "method": "Learned potentials made this structure. NEP89 quenched the two films, and PET-MAD relaxed them, and then, with every mass set to 25 u, melted the middle of the stack at 5000 K, held it at 3200 K for 4.5 ps, cooled it to 1400 K in 9 ps and then to 100 K, and relaxed it. r²SCAN at 500 eV (PAW, Γ point, dipole correction) then relaxed it for up to 12 steps, towards 0.12 eV/Å. Atoms tagged 0 stayed where the potentials put them, and those tagged 2 moved as one body. The undoped stacks' and crystalline oxides' values were calculated beforehand in the DFT code, with the same PAW files. A threshold shift is the vacuum step of a blank, which is the same stack with a layer of HfO₂, less this stack's.", "check_against_measurements": "This method missed its check: for six elements, differences between mean shifts were 0.32 V off, where 0.25 was allowed and predicting no change gives 0.44. That supports a large change's direction, and not its size. The other quantities are unchecked. No measured shift was compared for Ge. Measured with Sr alone, in other stacks: the most negative of five caps of unknown dose (Kirsch et al., Applied Physics Letters, 2008), whose shifts were 0.25 to 0.6 V in size (Sivasubramani et al., VLSI Symposium 2007).", "limits": "There is no silicon channel, gate metal or fixed charge, and the layer was put at the interface by hand. The potentials have no explicit long-range electrostatics. PET-MAD's energies favour large dipoles more than r²SCAN's do, so it probably exaggerates differences between layers. The slab's free faces can set its gap. The melt's height is fixed by an assumed volume for each oxide, which the added thickness mostly repeats.", "note": "This is one small glass. Its step scatters from glass to glass by 0.6 to 1.2 V, depending on the layer, so only the mean of many is a prediction. A state's shares are as the DFT code divides it among the atoms, and another division would give other shares.", "zero_of_the_shifts": "The blank only adds HfO₂ to HfO₂, which should shift nothing, yet its vacuum step lies 0.26 ± 0.05 V from that of the stack with no layer, for an unknown cause. So the zero of these shifts is unsure by about that much, and those from the blank were mostly more negative than the measured ones.", "threshold_shift_of_all_cells_V": {"mean": -0.64, "standard_error": 0.074, "cells": 128, "mean_from_the_stack_with_no_layer": -0.375}, "r2SCAN": {"vacuum_step_hafnia_less_silica_eV": -1.191, "slab_gap_eV": 3.556, "highest_filled_state_shares": {"O": 0.94, "Si": 0.05, "Hf": 0.0, "Sr": 0.01, "Ge": 0.0}, "lowest_empty_state_shares": {"O": 0.58, "Si": 0.03, "Hf": 0.15, "Sr": 0.03, "Ge": 0.21}, "threshold_shift_V": -0.631, "largest_force_left_eV_per_angstrom": 0.077, "dopants": {"Ge": {"effective_coordination_number": 4.14, "oxygen_bond_angstrom": 1.789, "share_of_its_oxygens_on_Si": 0.23, "share_of_its_oxygens_on_Hf": 0.46}, "Sr": {"effective_coordination_number": 5.22, "oxygen_bond_angstrom": 2.589, "share_of_its_oxygens_on_Si": 0.67, "share_of_its_oxygens_on_Hf": 0.33}}, "Si_O_Si_bridges": 42, "oxygens_on_one_Si": 12, "O_O_bonds": 0}, "structure_from_the_learned_potentials": {"cell_angstrom": [10.5, 10.5, 29.0], "elements": "O O Si O O O O O O Si Si Si Si O O Si O Si O O O Si Si O O Si O O Si O O O O Si O Si Si O O Si O O O O O O O O Si O O O Si O O O O Si Si Si Si O Si Si O O O O O Si O O Hf O O Hf O Hf Hf O O O Hf Hf O O Hf O Hf O Hf O O O Hf O Hf O O O O O Hf O O O O O O O O O O O O O O O O Hf O O Hf Hf O O O Hf O O Hf Hf O O O Hf O O Hf Hf O Hf Hf Hf Sr O Sr O O O Ge Sr O Ge O Ge O O O Ge O O Sr O", "tags": "11001001010010001110111011101010100111100110100101100101011000010011101021212121212121112222221211111221222211121111211111121122221122221221212211111111111111111111", "positions_angstrom": [[9.791, 10.166, 15.526], [4.319, 8.64, 9.876], [0.344, 5.976, 6.169], [9.718, 9.804, 5.358], [5.212, 1.946, 10.149], [4.152, 6.838, 7.856], [7.251, 0.693, 5.242], [9.666, 3.22, 12.506], [0.529, 8.757, 7.477], [4.871, 3.014, 15.607], [0.458, 9.596, 8.849], [3.5, 6.407, 6.429], [3.996, 5.504, 10.954], [6.832, 5.11, 6.719], [0.654, 3.058, 7.901], [5.507, 4.121, 6.588], [6.835, 10.43, 9.752], [9.151, 8.433, 11.197], [7.765, 5.548, 9.093], [6.113, 8.684, 7.862], [2.97, 2.078, 8.678], [6.478, 1.18, 10.751], [7.209, 5.866, 10.569], [4.323, 5.068, 5.972], [8.459, 9.488, 12.152], [1.269, 8.101, 12.822], [3.736, 9.772, 14.33], [5.189, 3.599, 8.096], [1.332, 2.061, 8.979], [5.562, 2.706, 5.716], [6.098, 0.643, 12.297], [8.28, 10.356, 7.445], [7.95, 7.276, 10.998], [6.818, 10.139, 8.129], [4.544, 0.043, 5.326], [4.26, 2.9, 9.227], [4.866, 5.966, 15.41], [1.966, 8.397, 16.263], [9.67, 9.196, 9.804], [5.759, 1.071, 5.879], [3.595, 9.379, 7.476], [5.588, 6.122, 10.713], [7.785, 2.125, 10.964], [9.48, 6.137, 7.099], [3.412, 6.21, 16.197], [8.721, 3.647, 7.45], [3.735, 7.748, 5.467], [1.728, 9.028, 9.702], [0.486, 8.895, 5.842], [7.308, 2.712, 13.458], [0.022, 7.753, 11.81], [1.92, 6.02, 6.647], [4.563, 8.34, 8.28], [5.049, 1.862, 14.45], [1.916, 9.595, 5.398], [3.773, 4.115, 10.147], [0.292, 7.362, 5.273], [2.838, 8.12, 10.42], [6.43, 1.37, 13.781], [8.717, 0.44, 5.974], [3.476, 9.358, 5.848], [0.119, 4.393, 5.691], [10.071, 3.192, 6.685], [8.15, 3.26, 12.127], [9.642, 1.796, 5.972], [0.574, 0.648, 8.473], [1.005, 2.352, 10.486], [2.917, 6.53, 10.192], [3.112, 5.889, 20.089], [8.234, 5.179, 7.586], [6.255, 2.942, 16.498], [5.866, 0.78, 7.475], [6.661, 6.017, 22.231], [7.169, 0.278, 14.738], [4.912, 7.13, 21.94], [6.76, 7.258, 17.85], [6.66, 4.644, 23.703], [8.237, 4.549, 19.564], [1.413, 3.353, 23.331], [10.294, 9.194, 17.904], [3.163, 4.644, 23.702], [1.255, 7.74, 19.254], [8.412, 8.603, 23.327], [2.873, 1.908, 18.151], [1.414, 9.858, 21.744], [4.882, 1.056, 18.207], [1.295, 5.976, 15.639], [10.151, 5.451, 19.908], [3.161, 6.017, 22.229], [3.161, 9.894, 23.703], [10.162, 0.77, 22.227], [10.162, 4.646, 23.704], [3.162, 2.203, 23.758], [6.662, 7.453, 23.756], [1.417, 9.704, 19.64], [1.413, 4.608, 21.747], [1.547, 4.497, 19.523], [1.147, 2.841, 18.638], [4.482, 8.493, 17.075], [6.731, 5.862, 20.148], [6.333, 8.836, 19.078], [8.41, 4.608, 21.748], [8.412, 3.353, 23.331], [8.509, 3.1, 18.224], [10.162, 2.205, 23.755], [3.161, 7.452, 23.754], [4.912, 1.882, 21.941], [10.162, 7.456, 23.755], [10.135, 0.205, 20.115], [1.461, 6.934, 13.877], [8.569, 7.915, 19.196], [8.41, 9.858, 21.743], [8.262, 5.786, 17.978], [2.144, 1.526, 12.934], [6.805, 0.663, 20.058], [1.664, 0.653, 15.608], [8.411, 7.132, 21.94], [1.52, 5.702, 17.865], [7.495, 8.445, 16.375], [6.782, 1.996, 18.203], [3.425, 8.73, 19.514], [10.085, 6.697, 16.311], [8.382, 9.847, 19.484], [6.661, 0.767, 22.231], [3.03, 0.678, 20.099], [6.386, 3.407, 19.572], [10.161, 9.896, 23.697], [1.413, 8.603, 23.327], [4.911, 9.855, 21.746], [1.413, 1.884, 21.94], [10.12, 7.042, 18.259], [4.934, 4.806, 19.712], [4.913, 4.606, 21.745], [6.663, 2.203, 23.757], [6.662, 9.894, 23.702], [4.912, 8.601, 23.329], [0.564, 4.37, 15.017], [8.412, 1.884, 21.939], [3.161, 0.767, 22.231], [3.119, 7.183, 18.264], [1.411, 7.133, 21.939], [4.89, 10.08, 19.587], [10.161, 6.018, 22.231], [4.913, 3.352, 23.329], [6.024, 8.593, 12.491], [3.588, 5.304, 12.442], [1.588, 3.857, 12.651], [3.554, 2.77, 16.483], [3.477, 3.487, 19.315], [4.948, 6.283, 18.38], [8.145, 9.999, 16.048], [10.293, 0.906, 11.976], [4.792, 4.45, 14.835], [0.796, 9.898, 16.548], [6.28, 6.068, 16.163], [2.267, 0.262, 14.033], [1.011, 9.589, 13.429], [7.932, 0.344, 17.634], [1.82, 0.137, 17.922], [3.71, 8.465, 15.524], [2.694, 8.351, 12.005], [7.582, 4.701, 11.632], [8.611, 4.444, 15.939], [4.734, 7.35, 14.457]]}, "structure_after_r2SCAN": {"cell_angstrom": [10.5, 10.5, 29.0], "elements": "O O Si O O O O O O Si Si Si Si O O Si O Si O O O Si Si O O Si O O Si O O O O Si O Si Si O O Si O O O O O O O O Si O O O Si O O O O Si Si Si Si O Si Si O O O O O Si O O Hf O O Hf O Hf Hf O O O Hf Hf O O Hf O Hf O Hf O O O Hf O Hf O O O O O Hf O O O O O O O O O O O O O O O O Hf O O Hf Hf O O O Hf O O Hf Hf O O O Hf O O Hf Hf O Hf Hf Hf Sr O Sr O O O Ge Sr O Ge O Ge O O O Ge O O Sr O", "tags": "11001001010010001110111011101010100111100110100101100101011000010011101021212121212121112222221211111221222211121111211111121122221122221221212211111111111111111111", "positions_angstrom": [[9.822, 10.546, 15.426], [4.327, 8.657, 9.867], [0.344, 5.976, 6.169], [9.718, 9.804, 5.358], [5.2, 1.991, 10.135], [4.152, 6.838, 7.856], [7.251, 0.693, 5.242], [9.662, 3.287, 12.48], [0.529, 8.757, 7.477], [4.923, 3.252, 15.513], [0.458, 9.596, 8.849], [3.5, 6.407, 6.429], [3.987, 5.529, 10.915], [6.832, 5.11, 6.719], [0.654, 3.058, 7.901], [5.507, 4.121, 6.588], [6.835, 10.473, 9.748], [9.138, 8.476, 11.177], [7.787, 5.576, 9.084], [6.113, 8.684, 7.862], [2.96, 2.07, 8.678], [6.478, 1.246, 10.721], [7.192, 5.922, 10.537], [4.323, 5.068, 5.972], [8.468, 9.553, 12.123], [1.265, 8.193, 12.779], [3.796, 9.892, 14.16], [5.189, 3.599, 8.096], [1.325, 2.06, 8.975], [5.562, 2.706, 5.716], [6.085, 0.75, 12.269], [8.28, 10.356, 7.445], [7.917, 7.34, 10.972], [6.818, 10.139, 8.129], [4.544, 0.043, 5.326], [4.233, 2.922, 9.216], [4.941, 6.189, 15.336], [2.029, 8.663, 16.206], [9.657, 9.206, 9.776], [5.759, 1.071, 5.879], [3.595, 9.379, 7.476], [5.57, 6.123, 10.631], [7.783, 2.199, 10.92], [9.48, 6.137, 7.099], [3.471, 6.476, 16.083], [8.721, 3.647, 7.45], [3.735, 7.748, 5.467], [1.73, 9.045, 9.692], [0.486, 8.895, 5.842], [7.286, 2.826, 13.402], [0.004, 7.798, 11.799], [1.92, 6.02, 6.647], [4.563, 8.34, 8.28], [5.021, 2.051, 14.394], [1.916, 9.595, 5.398], [3.721, 4.146, 10.106], [0.292, 7.362, 5.273], [2.846, 8.148, 10.407], [6.391, 1.51, 13.736], [8.717, 0.44, 5.974], [3.476, 9.358, 5.848], [0.119, 4.393, 5.691], [10.071, 3.192, 6.685], [8.149, 3.338, 12.087], [9.642, 1.796, 5.972], [0.574, 0.648, 8.473], [0.958, 2.393, 10.458], [2.9, 6.561, 10.174], [3.139, 6.251, 19.998], [8.234, 5.179, 7.586], [6.317, 3.165, 16.378], [5.866, 0.78, 7.475], [6.686, 6.382, 22.123], [7.127, 0.411, 14.68], [4.938, 7.496, 21.832], [6.784, 7.558, 17.807], [6.685, 5.01, 23.595], [8.268, 4.893, 19.463], [1.439, 3.719, 23.223], [10.316, 9.478, 17.736], [3.188, 5.01, 23.594], [1.272, 8.093, 19.165], [8.438, 8.969, 23.219], [2.895, 2.256, 18.076], [1.44, 10.224, 21.636], [4.91, 1.405, 18.128], [1.347, 6.112, 15.597], [10.183, 5.803, 19.814], [3.186, 6.382, 22.121], [3.187, 10.26, 23.595], [10.187, 1.136, 22.119], [10.187, 5.012, 23.596], [3.188, 2.569, 23.65], [6.688, 7.819, 23.648], [1.441, 10.055, 19.526], [1.439, 4.974, 21.639], [1.578, 4.849, 19.443], [1.17, 3.208, 18.541], [4.558, 8.775, 16.947], [6.757, 6.229, 20.029], [6.369, 9.188, 18.982], [8.436, 4.974, 21.64], [8.438, 3.718, 23.223], [8.55, 3.421, 18.15], [10.188, 2.571, 23.647], [3.186, 7.818, 23.646], [4.938, 2.247, 21.833], [10.188, 7.822, 23.647], [10.16, 0.541, 19.995], [1.495, 7.054, 13.846], [8.618, 8.244, 19.131], [8.436, 10.224, 21.635], [8.313, 6.11, 17.888], [2.201, 1.58, 12.716], [6.836, 1.022, 19.956], [1.774, 0.852, 15.42], [8.437, 7.498, 21.832], [1.574, 6.037, 17.785], [7.626, 8.689, 16.348], [6.829, 2.314, 18.121], [3.449, 9.101, 19.37], [10.14, 6.877, 16.206], [8.407, 10.168, 19.391], [6.687, 1.133, 22.123], [3.046, 1.034, 19.986], [6.408, 3.771, 19.439], [10.187, 10.262, 23.589], [1.438, 8.969, 23.219], [4.937, 10.22, 21.638], [1.439, 2.25, 21.832], [10.149, 7.375, 18.134], [4.952, 5.148, 19.611], [4.938, 4.972, 21.637], [6.688, 2.569, 23.649], [6.688, 10.26, 23.594], [4.938, 8.966, 23.222], [0.614, 4.509, 14.982], [8.437, 2.25, 21.832], [3.187, 1.133, 22.123], [3.142, 7.542, 18.16], [1.437, 7.499, 21.831], [4.926, 10.432, 19.486], [10.186, 6.384, 22.123], [4.938, 3.718, 23.221], [6.077, 8.735, 12.51], [3.595, 5.343, 12.407], [1.595, 3.914, 12.596], [3.599, 3.098, 16.403], [3.495, 3.833, 19.237], [4.955, 6.623, 18.296], [8.198, 10.264, 15.984], [10.261, 0.973, 11.956], [4.894, 4.684, 14.739], [0.849, 10.197, 16.418], [6.324, 6.311, 16.137], [2.328, 0.363, 13.858], [1.016, 9.687, 13.364], [7.966, 0.653, 17.539], [1.796, 0.515, 17.8], [3.758, 8.643, 15.415], [2.692, 8.413, 11.976], [7.591, 4.784, 11.612], [8.676, 4.697, 15.873], [4.832, 7.544, 14.361]]}, "run_times": ["melt and quench of 2 cells with the learned potential PET-MAD, 64 runs (164 atoms): 3,518 to 6,139 s each on 4 vCPUs (AMD EPYC).", "r²SCAN relaxation, 128 runs (164 atoms): 112 to 991 s each on 16 vCPUs (AMD EPYC, Intel Xeon).", "HSE06 single point, 4 runs (164 atoms): 433 to 729 s each on 16 vCPUs (AMD EPYC, Intel Xeon)."]}